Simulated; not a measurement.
{"formula": "BaBPO5", "space_group": "P3_221", "property": "point defect", "of": {"defect": "Cl on O's site", "site": ["O", "3b", 0.9596, 0, "1/6"]}, "method": {"name": "r²SCAN supercell at one k-point, searched from several starting structures in PBEsol, corrected for its size, and set against HSE06's band edges", "program": "VASP 6.6.1, with our DFT code for the band edges and the permittivity, and pydefect 0.10.1 for the correction"}, "notes": ["Charges from +1 to −3 were calculated, in a supercell of 72 atoms whose images lie 10.0 Å apart. There, at one mean-value k-point, away from Γ, VASP relaxed 20 defect structures with PBEsol, and then, with r²SCAN, the best at each charge that the defect held. A relaxation stops, often at its first step in the second functional, once it is predicted to gain under 4 meV more in the first or 8 meV in the second, and that gain is counted. One that runs out of steps may have up to 50 meV left. The size correction (after Kumagai and Oba) uses a static permittivity of 7.8. Of three sites it is on the one that is lowest at a charge of +1, by 0.09 and 0.73 eV in PBEsol. Its other charges were started only there, and on another site its levels may differ.", "Only the nearest neighbours are listed, so longer bonds may be left out.", "The remaining notes are on the crystal's structure and ground state.", "The gap in r²SCAN is typically 20 to 30% too narrow, by our tests."], "caution": "Some of these results are doubtful; see the notes after them.", "structure": {"cell": {"a": 7.136, "c": 6.996}, "sites": [["Ba", "3a", 0.3939, 0, "2/3"], ["B", "3a", 0.9069, 0, "2/3"], ["P", "3b", 0.3891, 0, "1/6"], ["O", "3b", 0.9596, 0, "1/6"], ["O", "6c", 0.1391, 0.3216, 0.9633], ["O", "6c", 0.1433, 0.5702, 0.7006]], "relaxed_in": "r²SCAN", "starting_structure": "a measured one from the Crystallography Open Database"}, "values": {"stable_charges": null, "transition_levels": null, "formation_energy_with_fermi_level_at_valence_band_top_eV": null, "formation_energy_with_fermi_level_in_mid_gap_eV": null}, "ground_state": {"method": "r²SCAN", "program": "our DFT code", "energy_above_hull_meV_per_atom": 0, "magnetic_order": "none"}, "notes_on_the_results": {"notes": ["The band edges are HSE06's, by our DFT code, 7.5 eV apart. Aligned by the mean electrostatic potential, HSE06's valence-band top lies 0.85 eV below r²SCAN's, and its conduction-band bottom 0.31 eV above r²SCAN's, whose gap is 6.37 eV with the supercell's settings. Unless it is said below, a deep level stays put while those edges move, so its depth changes by that edge's shift.", "The defect's levels aren't settled, since at a charge of −1 and −3 the whole cell rearranged. Started from the same rearrangement, the perfect supercell gains nothing that matters in PBEsol, so the rearrangement is the defect's own, and reaches too far for this cell.", "The study goes on without counting those runs of the defect, so none of the numbers below is settled. As the Fermi level rises through the gap, the defect's charge goes from +1 to −1, then −3. (+1/−1) lies 5.27 eV above the valence-band top and 2.26 eV below the conduction-band bottom. It takes more than one electron at once (negative U), and there the charge 0 lies 0.90 eV higher. (−1/−3) lies 7.07 eV above the valence-band top and 0.46 eV below the conduction-band bottom. It takes more than one electron at once, but there the charge −2 lies 0.05 eV higher, so near that a negative U isn't shown. A missing state could only deepen the donor level.", "At a charge of +1, it has 2 B at 2.12 to 2.16 Å and 2 Ba at 2.97 to 3.00 Å, where O had 2 B at 1.44 Å and 2 Ba at 2.92 Å, and lies 0.5 Å off the site. At a charge of −1, it has 2 B at 1.97 to 2.82 Å and 1 Ba at 2.88 Å, where O had 2 B at 1.44 Å and 1 Ba at 2.92 Å, and lies 0.8 Å off the site, and 2 O atoms have moved 1.2 to 1.5 Å off their sites. At a charge of −3, it has 1 B at 1.95 Å, where O had 2 B at 1.44 Å (of which 1 B is now 3.09 Å away), and lies 0.6 Å off the site, and one B atom has moved 1.2 Å away from the defect's site.", "Formation energy, not settled: 2.70 eV with the Fermi level in mid-gap (−1.07 eV at the valence-band top and 1.01 eV at the conduction-band bottom), under the conditions of growth that favour the defect most, with chemical potentials, counted from the elements at 0 K, of −1.94 eV for Cl and −3.40 eV for O, in equilibrium with elemental P, solid BaB₈O₁₃, solid BPO₄ from the Materials Project and solid BaCl₂ from the Materials Project. Where the energy is below zero, the defect would form until it had moved the Fermi level.", "At a charge of −3 the defect can capture a hole from the valence-band top, which frees 7.01 eV. Its luminescence isn't settled, since its levels aren't, so these numbers are only for information. The atoms then rearrange, by 17.3 amu^½ Å in mass-weighted distance, and give 1.76 eV to phonons, so the emission peaks at 5.25 eV. Of that relaxation, 0.33 eV is the correction for the cell's size, mostly for the ions' polarisation beyond it. The motion and its forces are only those within the cell. An atom moves by 1.5 Å or more, so that distance is too long if a like site lies nearer. By the forces that set off that motion, the phonons' mean energy is 85 meV, and so the Huang–Rhys factor is 21. That makes the band 0.91 eV wide at half its height in the cold, and 0.95 eV at 300 K. The two states' parabolas cross 3.9 eV up, which is the classical barrier to capture without light. Any error in HSE06's gap passes into these energies. This capture is at the level (−2/−3), 7.01 eV above the valence-band top and 0.52 eV below the conduction-band bottom. That isn't among the levels above, since the state at a charge of −2 misses being stable by 0.05 eV where it comes nearest. In that state, with one unpaired electron and 44% of the atoms' spin on one B, it has 1 B at 1.95 Å and 1 Ba at 2.86 Å, where O had 2 B at 1.44 Å and 1 Ba at 2.92 Å (of which 1 B is now 3.08 Å away), and lies 0.8 Å off the site, and 2 O atoms have moved 1.3 to 1.6 Å off their sites.", "At a charge of −1 and −3 at least one starting structure didn't settle, or rearranged the whole cell, and is left out.", "These further numbers aren't settled. States at a charge of −1 and −3 aren't counted, since the whole cell rearranged. If they are counted, then by r²SCAN's own states, at +1, 0, −1, −2 and −3, (+1/−1) lies 2.37 eV below the conduction-band bottom, and (−1/−3) lies 1.73 eV below the conduction-band bottom."], "on_the_method": {"known_error": "Twenty donors' levels were 0.15 eV from measured ones on average, but the seven deeper than 0.1 eV were 0.4 off and the worst 1.4; formation energies were 0.5 eV off for Schottky and Frenkel pairs, nearly all in halides, and a like calculation of neutral oxygen vacancies was 0.8 eV off."}}, "run_times": {"this_property": ["Our DFT code, r²SCAN single point (24 atoms, 48 k-points): 18 s on 4 vCPUs (Intel Xeon Platinum 8375C).", "Our DFT code, HSE06 single point (24 atoms, 18 k-points): 37 s on 16 vCPUs (AMD EPYC).", "Our DFT code, r²SCAN single point with band energies (24 atoms, 80 k-points, bands at 4 k-points): 21 s on 4 vCPUs (Intel Xeon 6975P-C).", "Our DFT code, r²SCAN DFPT Γ-point phonons, permittivity and Born charges with their ground state (24 atoms, 48 k-points, further k-points of its own for the field's response): 55 s on 16 vCPUs (AMD EPYC).", "pydefect, finite-size charge corrections, 26 runs: 2 to 4 s each on 4 vCPUs, summing to 75 s.", "Its runs, timed or not, include those on the perfect crystal, and any on an element, but not those behind its hull of competing phases."]}}